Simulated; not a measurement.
{"material": "amorphous Tm₀.₉Mg₀.₁O₁.₄₅ on 4H-SiC", "family": "amorphous insulators on GaN and silicon carbide", "design": {"channel": "4H-SiC", "host": "Tm", "guest": "Mg", "share": 0.1, "nitrogen": 0}, "what": "one cell of amorphous Tm₀.₉Mg₀.₁O₁.₄₅", "formula": "Mg4Tm36O58", "method": "Quenched from the melt with the learned potential PET-MAD, which also gave the vibrations, and relaxed with its cell in r²SCAN (our DFT code). The gap with vibrations is from one snapshot, so its difference from the gap at rest is noisy. A gap is at Γ. It passes over one filled level for every 20 anions, and up to as many empty ones that are spread over fewer than ten atoms. The optical permittivity is from r²SCAN in VASP.", "check_against_measurements": {"summary": "Barriers for holes were compared with 18 photoemission values from three groups, mostly of simple oxides on GaN. A change of insulator within one group's values was 0.63 eV off, against 1.03 eV for predicting no change, but among the metal oxides alone it was hardly better than predicting no change. Barriers for electrons failed the same check (1.6 eV off, no better than no change), and oxynitrides, the interface's own dipole and the other properties are unchecked.", "properties": {"barrier for holes": {"bar": "missed, with an error in a change of 0.63 eV, where 0.5 was allowed and predicting no change gives 1.03", "least_change_taken_as_resolved": "0.65 eV"}}, "failed": {"barrier for electrons": "an error in a change of 1.63 eV, against a bar of 0.50 and 1.60 for predicting no change"}}, "known_limit": "Against 12 measured cases on GaN and SiC, ten of this method's conduction edges were within about 0.8 eV, as often high as low. MgO's was about 3 eV too low, and that of an oxide of Al and Ti 1.5 eV too high. So a change in the barrier for electrons between insulators was no better than predicting none. Where our DFT code holds a lanthanide's 4f shell in the core, it uses pslibrary's PAW files with an added f projector. That projector was set by agreement with VASP, so a repeat in VASP isn't wholly independent.", "caveats": ["The learned potential treated Tm as Lu. DFT has Tm with its 4f shell in the core, so the edges leave out any 4f levels.", "By our own rule, a cell is partly crystallised if its cations' strongest Bragg peak is over half a perfect crystal's. Glassy ones have 0.15 to 0.4 of it, and some lie between.", "The hybrid's gaps of these glasses can miss those of real films by about 2 eV either way. Silica's is 9.9 eV against a measured 8.9 (Afanas'ev and Stesmans, 2000), and MgO's barriers on GaN are 2.3 eV for holes and 0.1 for electrons, against a measured 1.2 and 2.8 (Supardan and colleagues, 2019)."], "quench_ps": 14.1, "partly_crystallised": false, "density_g_cm3": 8.211, "optical_permittivity_zz": 3.563, "gap_ev": {"r2scan": 4.039, "hse06": 5.039, "dielectric_dependent_pbe0": 6.049, "dielectric_dependent_pbe0_with_vibrations": 5.994}, "cations": {"Mg": {"anions_around": 4.25, "median_bond_angstrom": 2.005}, "Tm": {"anions_around": 6.028, "median_bond_angstrom": 2.229}}, "largest_force_left_ev_angstrom": 0.01, "structure_from_learned_potential": {"lattice_angstrom": [[11.261, 0.0, 0.0], [0.0, 11.261, 0.0], [0.0, 0.0, 11.261]], "sites_fractional": [["Mg", 0.3801, 0.3582, 0.365], ["Tm", 0.2324, 0.2631, 0.1681], ["Mg", 0.3395, 0.6133, 0.6268], ["Tm", 0.7814, 0.2891, 0.7526], ["Tm", 0.2669, 0.9191, 0.6511], ["O", 0.4054, 0.017, 0.5362], ["O", 0.3167, 0.4372, 0.2238], ["Tm", 0.5427, 0.8326, 0.727], ["O", 0.8378, 0.6207, 0.2181], ["O", 0.0808, 0.5547, 0.2414], ["O", 0.3251, 0.506, 0.4715], ["O", 0.2146, 0.2756, 0.3998], ["O", 0.1477, 0.0315, 0.7834], ["Tm", 0.0301, 0.2251, 0.3685], ["O", 0.4031, 0.7798, 0.6022], ["O", 0.3999, 0.7249, 0.3644], ["O", 0.6513, 0.9259, 0.5813], ["O", 0.7422, 0.2092, 0.9135], ["Tm", 0.2997, 0.7679, 0.9104], ["O", 0.5718, 0.622, 0.248], ["Tm", 0.6763, 0.5545, 0.1089], ["O", 0.5894, 0.9033, 0.287], ["Mg", 0.7801, 0.0505, 0.863], ["O", 0.1843, 0.5267, 0.6811], ["Tm", 0.4937, 0.8688, 0.4519], ["O", 0.7424, 0.3857, 0.1647], ["Tm", 0.2205, 0.3611, 0.5827], ["Tm", 0.7161, 0.3344, 0.3473], ["O", 0.6765, 0.154, 0.3716], ["O", 0.5603, 0.1317, 0.0799], ["O", 0.7414, 0.5911, 0.9344], ["O", 0.0002, 0.5077, 0.0004], ["O", 0.3633, 0.9531, 0.2855], ["Tm", 0.5405, 0.0862, 0.2547], ["O", 0.875, 0.9242, 0.9262], ["Tm", 0.7197, 0.7664, 0.2783], ["Tm", 0.7929, 0.7758, 0.5753], ["Tm", 0.1, 0.6671, 0.081], ["O", 0.0402, 0.2951, 0.5536], ["O", 0.9034, 0.3795, 0.3648], ["Tm", 0.2072, 0.9399, 0.1563], ["O", 0.4662, 0.7025, 0.8505], ["O", 0.1605, 0.2799, 0.7556], ["O", 0.9199, 0.4273, 0.7543], ["Tm", 0.9391, 0.4341, 0.1732], ["Tm", 0.2469, 0.6147, 0.3294], ["Tm", 0.7503, 0.0834, 0.5376], ["Tm", 0.4861, 0.0111, 0.9582], ["O", 0.2981, 0.6743, 0.1411], ["O", 0.0496, 0.2844, 0.1883], ["Tm", 0.9129, 0.4333, 0.5539], ["O", 0.635, 0.9413, 0.8649], ["O", 0.652, 0.7688, 0.0892], ["O", 0.8596, 0.116, 0.7111], ["O", 0.1946, 0.7794, 0.7493], ["O", 0.2466, 0.3476, 0.9876], ["Tm", 0.5902, 0.5654, 0.8162], ["Tm", 0.0397, 0.1265, 0.6502], ["Tm", 0.7465, 0.7893, 0.9259], ["O", 0.5494, 0.4022, 0.4086], ["O", 0.1326, 0.7133, 0.464], ["O", 0.9728, 0.8622, 0.6239], ["O", 0.1375, 0.8365, 0.9955], ["O", 0.7481, 0.3571, 0.5547], ["Tm", 0.2882, 0.0914, 0.4003], ["Tm", 0.0326, 0.9277, 0.4227], ["Tm", 0.465, 0.1219, 0.683], ["Tm", 0.5182, 0.59, 0.4304], ["O", 0.3986, 0.9591, 0.7856], ["O", 0.8655, 0.8286, 0.3909], ["O", 0.3975, 0.2023, 0.2845], ["O", 0.9327, 0.0865, 0.4692], ["O", 0.6316, 0.1823, 0.6502], ["O", 0.9641, 0.698, 0.8174], ["O", 0.2242, 0.5925, 0.9391], ["O", 0.0817, 0.8013, 0.2404], ["O", 0.4395, 0.1814, 0.8683], ["Tm", 0.4615, 0.7819, 0.1863], ["Tm", 0.5828, 0.2856, 0.9646], ["Mg", 0.892, 0.5535, 0.8707], ["Tm", 0.5585, 0.3662, 0.6008], ["O", 0.6964, 0.7219, 0.7399], ["O", 0.9103, 0.6195, 0.533], ["O", 0.1264, 0.0549, 0.2975], ["O", 0.3905, 0.2723, 0.5996], ["O", 0.2391, 0.1035, 0.0595], ["O", 0.6474, 0.7222, 0.4572], ["Tm", 0.0317, 0.8767, 0.8391], ["Tm", 0.9755, 0.6727, 0.3477], ["O", 0.6176, 0.3801, 0.7886], ["Tm", 0.3493, 0.5033, 0.0554], ["Tm", 0.2463, 0.1722, 0.8863], ["Tm", 0.0619, 0.684, 0.6446], ["Tm", 0.1273, 0.4453, 0.8574], ["O", 0.1609, 0.0252, 0.5346], ["O", 0.5077, 0.5459, 0.6346], ["O", 0.382, 0.884, 0.0443], ["O", 0.5285, 0.4731, 0.0019]]}, "structure_after_r2scan": {"lattice_angstrom": [[11.234, -0.34, -0.205], [-0.34, 11.485, -0.096], [-0.205, -0.096, 11.154]], "sites_fractional": [["Mg", 0.3803, 0.3626, 0.3594], ["Tm", 0.2205, 0.2528, 0.1698], ["Mg", 0.2882, 0.6333, 0.5872], ["Tm", 0.7856, 0.2873, 0.7518], ["Tm", 0.2618, 0.9177, 0.6512], ["O", 0.4011, 0.015, 0.5437], ["O", 0.3081, 0.4365, 0.2188], ["Tm", 0.5431, 0.8313, 0.7263], ["O", 0.8311, 0.6194, 0.2298], ["O", 0.0711, 0.5693, 0.2253], ["O", 0.3257, 0.5049, 0.4668], ["O", 0.2125, 0.282, 0.3975], ["O", 0.1526, 0.0297, 0.7798], ["Tm", 0.0231, 0.2333, 0.3648], ["O", 0.3965, 0.7785, 0.5974], ["O", 0.3971, 0.7217, 0.3552], ["O", 0.6509, 0.9297, 0.584], ["O", 0.7538, 0.2084, 0.9152], ["Tm", 0.3081, 0.7609, 0.914], ["O", 0.5683, 0.6191, 0.2509], ["Tm", 0.6733, 0.5594, 0.1127], ["O", 0.5865, 0.9019, 0.2868], ["Mg", 0.7908, 0.052, 0.8641], ["O", 0.1686, 0.5173, 0.6751], ["Tm", 0.4824, 0.8734, 0.4481], ["O", 0.7263, 0.3814, 0.1481], ["Tm", 0.226, 0.3624, 0.5797], ["Tm", 0.707, 0.3354, 0.3428], ["O", 0.6642, 0.1587, 0.3731], ["O", 0.569, 0.1373, 0.086], ["O", 0.7432, 0.5987, 0.9397], ["O", 0.9929, 0.4876, 0.9935], ["O", 0.3617, 0.9664, 0.3032], ["Tm", 0.527, 0.0815, 0.254], ["O", 0.8839, 0.9285, 0.9271], ["Tm", 0.7189, 0.7683, 0.2891], ["Tm", 0.7942, 0.7797, 0.5827], ["Tm", 0.0935, 0.654, 0.0487], ["O", 0.0395, 0.2981, 0.5504], ["O", 0.8991, 0.3808, 0.3581], ["Tm", 0.2172, 0.9408, 0.1599], ["O", 0.4778, 0.7085, 0.8628], ["O", 0.1624, 0.2709, 0.7488], ["O", 0.9253, 0.4337, 0.7506], ["Tm", 0.9326, 0.4325, 0.168], ["Tm", 0.2477, 0.5998, 0.3116], ["Tm", 0.7456, 0.0872, 0.5349], ["Tm", 0.4955, 0.0131, 0.9578], ["O", 0.3004, 0.6665, 0.1248], ["O", 0.0397, 0.2903, 0.1843], ["Tm", 0.9194, 0.4369, 0.5485], ["O", 0.6416, 0.9431, 0.8708], ["O", 0.6558, 0.7645, 0.0959], ["O", 0.8638, 0.1184, 0.7084], ["O", 0.2, 0.774, 0.7505], ["O", 0.2357, 0.3384, 0.9854], ["Tm", 0.5866, 0.5647, 0.8182], ["Tm", 0.0431, 0.1282, 0.6479], ["Tm", 0.7464, 0.7944, 0.9329], ["O", 0.5507, 0.4091, 0.4076], ["O", 0.1431, 0.6717, 0.4802], ["O", 0.9736, 0.8455, 0.655], ["O", 0.1495, 0.8314, 0.0018], ["O", 0.7525, 0.353, 0.5487], ["Tm", 0.2923, 0.1065, 0.4131], ["Tm", 0.0292, 0.9506, 0.3955], ["Tm", 0.4686, 0.1242, 0.6886], ["Tm", 0.5149, 0.593, 0.4386], ["O", 0.4037, 0.9551, 0.7864], ["O", 0.8729, 0.8281, 0.3989], ["O", 0.3951, 0.2078, 0.2826], ["O", 0.9262, 0.0911, 0.4601], ["O", 0.6355, 0.1849, 0.65], ["O", 0.9852, 0.6898, 0.857], ["O", 0.2193, 0.5802, 0.9254], ["O", 0.0891, 0.8217, 0.2654], ["O", 0.4467, 0.1817, 0.8743], ["Tm", 0.4697, 0.7694, 0.1791], ["Tm", 0.6081, 0.2916, 0.9822], ["Mg", 0.8845, 0.5494, 0.8733], ["Tm", 0.5652, 0.3664, 0.5993], ["O", 0.6992, 0.7293, 0.7457], ["O", 0.9003, 0.6228, 0.5382], ["O", 0.1308, 0.0761, 0.2867], ["O", 0.3909, 0.2641, 0.5921], ["O", 0.2386, 0.0994, 0.0575], ["O", 0.6437, 0.7317, 0.4609], ["Tm", 0.0387, 0.8797, 0.8473], ["Tm", 0.9832, 0.6795, 0.3537], ["O", 0.6342, 0.3836, 0.7931], ["Tm", 0.3447, 0.4934, 0.0458], ["Tm", 0.254, 0.1727, 0.8874], ["Tm", 0.0508, 0.6741, 0.6651], ["Tm", 0.1141, 0.4304, 0.847], ["O", 0.1549, 0.0236, 0.5307], ["O", 0.526, 0.5409, 0.6328], ["O", 0.3917, 0.8904, 0.0542], ["O", 0.5239, 0.4715, 0.9955]]}, "run_times": ["r²SCAN and HSE06 on the channel's crystal in our DFT code (8 atoms): 8 s on 16 vCPUs (Intel Xeon).", "melt, quench and vibrations of the glass with PET-MAD, 6 runs (98 atoms): 1,657 to 2,097 s each on 4 vCPUs (AMD EPYC).", "r²SCAN relaxation of the glass in our DFT code, 6 runs (98 atoms): 132 to 425 s each on 16 vCPUs (AMD EPYC, Intel Xeon).", "levels of the glass in our DFT code, once with HSE06 and twice with dielectric-dependent PBE0, 6 runs (98 atoms): 225 to 449 s each on 16 vCPUs (AMD EPYC, Intel Xeon).", "melt and quench of the insulator on the channel with PET-MAD, 10 runs (273 atoms): 746 to 1,688 s each on 16 vCPUs (AMD EPYC, Intel Xeon).", "r²SCAN relaxation of the stack in our DFT code, 10 runs (369 atoms): 211 to 372 s each on 16 vCPUs (AMD EPYC, Intel Xeon)."]}